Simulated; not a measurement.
{"formula": "LiY2TaO6", "space_group": "R3", "property": "spin–orbit splittings at the band edges", "method": {"name": "r²SCAN with spin–orbit coupling", "program": "dft", "known_error": "In our tests on 11 semiconductors with no atom heavier than tellurium, r²SCAN's split-off energies were typically 5% under the measured ones (in Carrier and Wei, arXiv:cond-mat/0403409), while its gaps are usually too narrow, and its spin splittings have had only one test against measurement (Sakano et al., arXiv:1205.3005)."}, "notes": ["The bands, and so the gap, were made self-consistent with spin–orbit coupling, with no atom moved.", "Coordinates of k are in the reciprocal axes of the conventional cell.", "The remaining notes are on the crystal's structure and ground state.", "In a wide-gap oxide of Ti, V, Nb, Ta, Mo or W, the gap in r²SCAN is typically 0 to 15% below the measured edge of absorption, by our tests."], "values": {"r²SCAN_gap_without_the_coupling_eV": 5.03, "r²SCAN_gap_with_the_coupling_eV": 4.95, "valence_top_at": "near k = (0.37, −0.23, 0.85)", "conduction_bottom_at": "near k = (0.15, 0.25, 0.02)", "valence_spin_splitting_meV": 30, "conduction_spin_splitting_meV": 92}, "structure": {"cell": {"a": 5.524, "c": 14.63}, "sites": [["Li", "3a", 0, 0, 0], ["Y", "3a", 0, 0, 0.2384], ["Y", "3a", 0, 0, 0.7388], ["Ta", "3a", 0, 0, 0.5287], ["O", "9b", 0.0202, 0.7296, 0.622], ["O", "9b", 0.0474, 0.3405, 0.1325]], "relaxed_in": "r²SCAN", "starting_structure": "a calculated one from the Alexandria database"}, "ground_state": {"method": "r²SCAN", "program": "dft", "energy_above_hull_meV_per_atom": 66, "magnetic_order": "none"}, "notes_on_the_results": {"notes": ["Without the coupling, neither edge is a threefold level that lies clear of the other bands, so no split-off energy is given.", "Spins at the valence edge: the band's two branches lie 30 meV apart. The edge is a valley away from the k-points at which time reversal makes them meet, so it has no linear coefficient. Of such points the band comes nearest to the edge at the zone-boundary point k = (0.5, 0, 0.5), 53 meV lower, near which its branches part by 2αk, with α of 0.15 eV Å roughly along [1 3 0], 0.07 roughly along [3 0 1], and next to nothing at right angles to both.", "Spins at the conduction edge: the band's two branches lie 92 meV apart. The edge is a valley away from the k-points at which time reversal makes them meet, so it has no linear coefficient. Of such points the band comes nearest to the edge at Γ, 36 meV higher, near which its branches part by 2αk, with α of 0.16 eV Å across [0 0 1] and next to nothing along it."]}, "run_times": {"this_property": ["r²SCAN+SOC single point with band energies (10 atoms, 4×4×4 k-mesh, with a search for the band edges over many further k-points): 9 s on 16 vCPUs (Intel Xeon)."]}}